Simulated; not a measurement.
{"formula": "CaLa2Co2", "space_group": "Cmmm", "property": "altermagnetism and spin splitting", "method": {"name": "r²SCAN", "program": "dft", "known_error": "Its classing of a given order agreed with a second analysis for all 137 antiferromagnets in our tests, so it is as sure as the calculated order and structure."}, "notes": ["The remaining notes are on the crystal's structure and ground state.", "r²SCAN puts the magnetic metals Cr, Fe and Co too low in energy beside many of their compounds, so one that has been made can seem unstable, most of all where that element is among its competing phases.", "r²SCAN can give a metal moments that are too large, or that the real one lacks, and can choose the wrong order."], "values": {"is_altermagnet": false, "largest_spin_moment_within_a_sphere_μB": 1.58}, "structure": {"cell": {"a": 4.006, "b": 17.764, "c": 4.074}, "sites": [["Ca", "2a", 0, 0, 0], ["La", "4j", 0, 0.343, 0.5], ["Co", "4i", 0, 0.2206, 0]], "relaxed_in": "r²SCAN", "starting_structure": "a calculated one from the Alexandria database"}, "ground_state": {"method": "r²SCAN", "program": "dft", "energy_above_hull_meV_per_atom": 84, "magnetic_order": "antiferromagnetic"}, "notes_on_the_results": {"notes": ["In the calculated order, spins are parallel out to 4.01 Å, and opposed in all of the Co–Co pairs at 4.07 Å and in all at 4.66 Å. The real crystal's pattern can be another.", "It isn't an altermagnet, since a translation takes one spin's atoms to the other's, which makes the two spins' bands the same at every k-point. None of the orders that were searched is one."]}}